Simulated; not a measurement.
{"formula": "BaCu2SnS4", "space_group": "P3_121", "property": "core-level shift in X-ray photoemission", "of": {"line": "Cu 2p", "reference": "copper, in space group 225"}, "method": {"name": "r²SCAN without spin–orbit coupling, with a core electron taken out of one atom in a supercell of 72 atoms, and the valence electrons relaxed (ΔSCF). Our own script subtracts the reference crystal's result", "program": "VASP 6.6.1, with our DFT code and pydefect 0.10.1 for a charged supercell's images", "known_error": "In our tests on 31 lines of mostly covalent crystals with a gap and no oxygen or halogen, it missed the measured shifts by 0.3 eV on average, usually too high, and by about 0.9 in diamond, AlN and ZnS, while in ionic oxides most shifts were about 1 eV too high."}, "notes": ["The hole leaves the supercell charged. The screening part includes a correction of +0.20 eV for its periodic images, with the electrons' permittivity of 7.6 to 8.0 that our DFT code gives in r²SCAN.", "Counted from the valence band's top, as the known error's measurements of such crystals are too, a shift tells as much of that top as of the atom's charge. Counted from the Fermi level, as most spectra are, the line would lie higher by up to that top's real distance from the conduction band. The top is r²SCAN's, whose error differs between kinds of state, so a small shift between two crystals with unlike tops may be the functional's.", "A positive shift is a higher binding energy than the reference's. The initial-state part is from the level's depth in the ground state, and the screening part is positive where the hole is screened less well than in the reference. Satellites, vibrations and surfaces are left out.", "The level's depth is from the crystal's own cell, and the screening part from two runs of the supercell with the same settings, with the hole and without. There the hole's atom is a species of its own, and the others may have softer PAW files.", "The reference was calculated at its measured structure.", "The remaining notes are on the crystal's structure and ground state.", "r²SCAN puts Cu's and Ag's filled d levels too high, so such a compound's gap is typically 0.6 to 1.1 eV too narrow, and can close."], "structure": {"cell": {"a": 6.389, "c": 15.718}, "sites": [["Ba", "3a", 0.4261, 0, "1/3"], ["Cu", "6c", 0.0635, 0.4321, 0.4214], ["Sn", "3b", 0.2945, 0, "5/6"], ["S", "6c", 0.0601, 0.5582, 0.0469], ["S", "6c", 0.1124, 0.7653, 0.502]], "relaxed_in": "r²SCAN", "starting_structure": "a calculated one from the Materials Project"}, "values": {"binding_energy_from_the_valence_band_top_eV": 932.25, "binding_energy_shift_eV": -0.45, "initial_state_part_eV": -1.44, "screening_part_eV": 1.0, "counted_from": "the valence band's top", "reference_counted_from": "the Fermi level"}, "ground_state": {"method": "r²SCAN", "program": "our DFT code", "energy_above_hull_meV_per_atom": 0, "magnetic_order": "none"}, "run_times": {"this_property": ["Our DFT code, r²SCAN DFPT permittivity and Born charges with their ground state (24 atoms, 72 k-points, further k-points of its own for the field's response): 3.0 min on 16 vCPUs (AMD EPYC).", "pydefect, image-charge correction: 2 s on 4 vCPUs (AMD EPYC).", "Its runs, timed or not, include those on its reference."]}}